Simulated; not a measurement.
{"formula": "NiSi64", "space_group": "P-43m", "property": "surface energy and band edges", "of": {"face": "(1 1 0)", "terminations": ["16 Si, with 16 Si at 1.92 Å and NiSi16 at 3.85 Å beneath it as cut", "16 Si, with NiSi16 at 1.93 Å beneath it as cut"]}, "method": {"name": "r²SCAN on a slab", "program": "dft"}, "notes": ["The cut breaks 9.5 Si–Si (2.35 to 2.36 Å) bonds per nm², for the two new faces together.", "The slab's two sides differ, so its energy and stress are their means, and any pair of numbers is in the order of the terminations.", "The slab is bare and stoichiometric. A learned potential (PET-OMat) chose its cut and starting positions, from which r²SCAN relaxed it, with its middle held.", "The remaining notes are on the crystal's structure and ground state.", "In an intermetallic compound, boride, carbide or silicide of a transition metal, the gap in r²SCAN can be too wide as well as too narrow."], "caution": "Some of these results are doubtful; see the notes after them.", "values": {"mean_surface_energy_J_per_m2": null, "ionisation_energy_eV": null, "electron_affinity_eV": null}, "structure": {"cell": {"a": 10.888}, "sites": [["Ni", "1a", 0, 0, 0], ["Si", "4e", 0.1268, 0.1268, 0.1268], ["Si", "4e", 0.2513, 0.2513, 0.2513], ["Si", "4e", 0.625, 0.625, 0.625], ["Si", "4e", 0.7499, 0.7499, 0.7499], ["Si", "6f", 0.2493, 0, 0], ["Si", "6g", 0.2501, 0.5, 0.5], ["Si", "12h", 0.2496, 0.5, 0], ["Si", "12i", 0.125, 0.125, 0.6256], ["Si", "12i", 0.3753, 0.3753, 0.1247]], "relaxed_in": "r²SCAN", "starting_structure": "a calculated one from the Open Quantum Materials Database", "slab": {"atoms": 195, "thickness_A": 23.1, "surface_cell": {"a": 10.89, "b": 15.4, "gamma": 90.0}}}, "ground_state": {"method": "r²SCAN", "program": "dft", "energy_above_hull_meV_per_atom": 30, "magnetic_order": "none"}, "notes_on_the_results": {"notes": ["More than 3.5 Å below the face, neighbouring atoms move 0.5 Å against each other as the slab relaxes, so it may no longer be a piece of this crystal. So its figures are unreliable, and none is given as a value."], "on_the_method": {"known_error": "None applies, since it gives no value."}}, "run_times": {"this_property": ["The learned potential PET-OMat, first guess at the structure, which DFT may not use (65 atoms): 10 s on 4 vCPUs (Intel Xeon).", "The learned potential PET-OMat, screening and relaxations of candidate slabs, 5 runs: from 14 s (at most 128 atoms) to 6.9 min (at most 200 atoms, 6 faces) on 16 vCPUs, summing to 13 min.", "r²SCAN single point, 35 runs: from 21 s (65 atoms, 4 k-points, cell with vacuum) to 11 min (195 atoms, 20 k-points, cell with vacuum) on 16 vCPUs (Intel Xeon), summing to 1.9 h.", "r²SCAN relaxation in a fixed cell, 18 runs (cell with vacuum): from 64 s (65 atoms, 9 k-points, 7 steps) to 15 min (195 atoms, 12 k-points, 7 steps) on 16 vCPUs (Intel Xeon), summing to 83 min.", "HSE06 single point (65 atoms, 4 k-points): 15 s on 32 vCPUs (AMD EPYC).", "r²SCAN single point with band energies, 3 runs: from 18 s (65 atoms, 3×3×3 k-mesh, bands at 1 k-point) to 10 min (195 atoms, 20 k-points, bands at 12 k-points, cell with vacuum) on 16 vCPUs (Intel Xeon), summing to 18 min.", "HSE06 single point, 5 runs (4 k-points, cell with vacuum): from 2.6 min (65 atoms) to 12 min (130 atoms) on 16 vCPUs (Intel Xeon), summing to 36 min.", "Together these used 70 vCPU-hours.", "These runs were for 6 cuts of its faces together."]}}